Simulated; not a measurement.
{"material": "amorphous SiO₂", "defect": "Co in place of Si", "method": "These results are calculated by density functional theory, in the hybrid HSE06 unless a key names another functional. The film is modelled by 6 periodic cells, with no surface, which were chosen from 12 for a low energy, a wide gap and few dangling bonds. First the learned potential PET-MAD-S 1.6 quenched them from the melt at about 80 K/ps, with springs to keep hot anions from pairing. r²SCAN then aged each by keeping whichever of over 100 local disturbances lowered it, and r²SCAN+rVV10 relaxed it to zero stress. Plain r²SCAN then relaxed its atoms once more. Each site is a random Si atom of a cell. The film only relaxes about the defect, and isn't melted or annealed with it, so an impurity that was there during growth may be bonded otherwise. Our plane-wave PAW DFT code relaxed each charge at fixed volume and spin, first in r²SCAN (500 eV) from distorted starts and from the neighbouring charges' structures, and then in HSE06 (450 eV) from the best of those, at the k-point (¼, ¼, ¼), with Γ too for the band edges. Spin–orbit coupling and zero-point motion are left out. Charged cells have Kumagai and Oba's correction, and vertical levels that of Gake et al., both in our own code, with the film's dielectric constants from perturbation theory in r²SCAN, at Γ in one to three of its cells.", "known_error": "In our tests, mostly on vacancies, H and main-group guests in oxides and nitrides, a site's thermodynamic level in HSE06 moved by 0.05 eV in VASP at the same structures (root mean square), by 0.2 in a cell four times as large, and by 0.2 with 60% more starts, which moved a mean of six sites by 0.1. Most hardly moved, and a few by 1 eV or more. Those starts moved HSE06's vertical levels by 0.4 eV, and formation energies in both HSE06 and r²SCAN by 0.2, apart from two sites in Si₃N₄. Where we compared them, HSE06's gaps of such cells lay from about 1.5 eV under measured ones (SiO₂ and AlN) to about 1 over (Nb₂O₅), so whether a level near an edge is in a real film's gap isn't settled.", "check_against_measurements": "In HSE06, eleven vertical levels in amorphous oxides were 0.9 eV from measured absorption, photoemission and detrapping energies (root mean square), which misses our bar of 0.6, though an absorption also has the attraction that these leave out. The error in a change was 1.2 eV, against 2.1 for predicting none. HSE06's thermodynamic levels in two silicate glasses failed against redox potentials in melts: under 80% of pairs were in order, and changes were worse than predicting none. A melt compensates each charge and these cells don't, and the errors follow the defect's charge, by about 1 eV for each unit.", "warnings": ["Some of these results are doubtful; see the notes after them."], "definitions": "A level is the Fermi level at which two relaxed charges are equal in energy, whatever barrier lies between them. A vertical level keeps the atoms of its first charge, and has no attraction between electron and hole. Each method's edges are its own highest filled and lowest empty levels of the same cell with nothing added. They can be tail states, and they and the film's own traps can lie on the miscoordinated atoms that a fast quench leaves. U is the level at which a charge gains an electron less that at which it loses one. It is given only at sites where every carrier is on or beside the defect, and the spin on the Co changes in both steps with no bond between anions made or broken, so its mean needn't be the difference of the mean levels. A carrier counts as spread if under about half of it lies in a sphere of 15 atoms' volume. So small a cell can't hold a shallow, hydrogen-like state. A state with no unpaired electron is spin-restricted. Each method has its own state of each charge, which is the lowest that it found, except that one with a spread carrier has to be 0.7 eV lower to count, and one with a carrier trapped elsewhere 0.5 eV. Charges that weren't tried can be lower, as the film itself can trap further carriers. A bond is any contact within 0.45 Å of the covalent radii's sum that no third atom bridges at over 80°. Formation energies have the Fermi level at the method's own valence edge, and exchange atoms with fcc Co and Si. They leave out what the glass itself gained, where undoing the defect shows a gain. If the Co held all the change, its formal valence would be the charge plus 4. An atom's spin or share is that in its Voronoi cell.", "charges_tried": ["+1", "0", "−1", "−2"], "charges_left_out_as_too_large_for_the_cell": ["−3"], "site": "6 of 6", "place_angstrom": [5.01, 7.03, 4.63], "bonds_of_the_Si_that_was_there_in_r2scan": "O at 1.61, O at 1.62, O at 1.62, O at 1.63 Å", "the_host_cells_atoms_by_number_of_bonds_in_r2scan": {"O": {"2": 72}, "Si": {"4": 36}}, "structure_before_relaxing_made_from_the_r2scan_host": {"lattice_angstrom": [[11.895, -0.315, -0.535], [-0.315, 11.763, -0.245], [-0.535, -0.245, 11.568]], "positions_angstrom": {"O1": [7.01, 2.31, 7.44], "O2": [3.79, 7.68, 5.48], "O3": [6.27, 6.72, 5.61], "O4": [5.13, 6.77, 0.76], "O5": [3.93, 9.84, 2.13], "O6": [6.2, 2.15, 0.77], "O7": [4.77, 0.91, 2.58], "O8": [8.99, 0.63, 6.83], "O9": [10.83, 5.07, 5.82], "O10": [11.4, 1.51, 8.77], "O11": [4.18, 3.23, 3.4], "O12": [0.66, 2.2, 5.0], "O13": [10.05, 10.08, 6.47], "O14": [0.04, 6.63, 8.41], "O15": [2.13, 10.5, 0.28], "O16": [8.41, 5.44, 6.81], "O17": [2.08, 1.24, 6.97], "O18": [3.14, 10.77, 6.29], "O19": [2.69, 3.73, 0.5], "O20": [10.22, 3.77, 8.01], "O21": [8.09, 3.7, -0.16], "O22": [11.34, 9.87, 0.41], "O23": [8.19, 1.07, -0.55], "O24": [7.39, 6.51, 1.95], "O25": [7.14, 1.1, 5.07], "O26": [2.71, 5.65, 10.67], "O27": [1.07, 5.8, 0.58], "O28": [11.13, 7.71, 5.82], "O29": [10.66, 0.18, 4.89], "O30": [2.34, 1.82, 2.39], "O31": [4.39, 5.68, 4.0], "O32": [10.57, 6.44, 10.13], "O33": [2.72, 7.92, 7.86], "O34": [10.15, 0.17, 10.63], "O35": [3.76, 1.35, 0.21], "O36": [8.92, 3.07, 5.81], "O37": [5.31, 3.92, 5.64], "O38": [3.78, 5.61, 7.1], "O39": [8.96, 4.37, 2.26], "O40": [5.44, 11.28, 0.52], "O41": [9.53, -0.34, 1.28], "O42": [0.64, 4.11, 9.96], "O43": [2.88, 8.02, 0.55], "O44": [6.59, 4.36, 3.34], "O45": [10.07, 8.13, 8.19], "O46": [5.7, 10.63, 5.77], "O47": [10.46, 4.79, 0.2], "O48": [4.04, 7.93, 10.1], "O49": [5.84, 2.22, 9.77], "O50": [2.49, 10.02, 9.41], "O51": [0.55, 3.34, 7.46], "O52": [8.44, 6.0, 4.28], "O53": [2.68, 3.6, 5.96], "O54": [6.37, 9.0, 1.28], "O55": [4.45, 3.1, 7.88], "O56": [3.46, 1.0, 4.77], "O57": [0.42, 8.62, 10.13], "O58": [10.0, 2.28, 0.91], "O59": [5.52, 7.82, 3.32], "O60": [1.1, 1.72, 0.12], "O61": [11.25, 7.17, 1.14], "O62": [8.12, 10.59, 4.76], "O63": [6.15, 10.86, 3.13], "O64": [8.51, 7.96, 6.07], "O65": [1.36, 9.08, 2.39], "O66": [5.13, 0.51, 7.88], "O67": [4.7, 9.65, 8.07], "O68": [0.16, 11.23, 9.79], "O69": [-0.16, 0.5, 3.05], "O70": [0.94, 11.39, 4.85], "O71": [10.65, 9.41, 2.6], "O72": [1.41, 6.48, 6.14], "Si73": [6.69, 2.12, 11.11], "Si74": [2.58, 0.16, 5.86], "Si75": [11.22, 7.31, 8.96], "Si76": [-0.22, 8.99, 2.05], "Si77": [2.59, 9.38, 1.37], "Si78": [11.45, 6.03, 0.0], "Si79": [4.05, 4.07, 6.67], "Si80": [5.48, 10.26, 1.8], "Si81": [9.93, 8.48, 6.62], "Si82": [5.12, 0.99, 1.01], "Si83": [1.14, 10.05, 10.3], "Si84": [6.65, 11.24, 4.6], "Si85": [9.39, 3.79, 0.82], "Si86": [8.01, 1.81, 6.27], "Si87": [10.57, 10.74, 1.59], "Si88": [7.88, 6.53, 5.71], "Si89": [9.61, 0.86, 0.18], "Si90": [4.62, 10.83, 6.95], "Si91": [1.51, 4.69, 11.2], "Si92": [9.32, 11.23, 5.64], "Si93": [6.11, 7.49, 1.82], "Si94": [2.91, 6.91, 6.63], "Si95": [7.85, 5.31, 2.94], "Si96": [2.47, 2.16, 0.8], "Si97": [-0.25, 3.35, 8.85], "Si98": [0.13, 0.71, 4.62], "Si99": [1.46, 2.62, 6.36], "Si100": [9.59, 4.33, 6.61], "Si101": [5.17, 4.27, 4.07], "Si102": [5.61, 2.02, 8.21], "Si103": [-0.3, 0.79, 10.53], "Si104": [3.52, 8.88, 8.88], "Si105": [3.64, 1.73, 3.36], "Si106": [3.45, 6.96, 11.27], "Si107": [-0.07, 6.61, 6.78], "Co108": [5.01, 7.03, 4.63]}}, "gap_in_hse06_ev": 7.48, "gap_in_r2scan_ev": 6.37, "levels": [{"charges": "+1/0", "above_valence_edge_in_hse06_ev": 0.36, "below_conduction_edge_in_hse06_ev": 7.13, "above_valence_edge_in_r2scan_ev": 0.12}, {"charges": "0/−1", "above_valence_edge_in_hse06_ev": 2.58, "below_conduction_edge_in_hse06_ev": 4.9, "above_valence_edge_in_r2scan_ev": 2.38}, {"charges": "−1/−2", "above_valence_edge_in_hse06_ev": 5.59, "below_conduction_edge_in_hse06_ev": 1.89, "above_valence_edge_in_r2scan_ev": 5.11}], "vertical_levels": [{"from_charge": "+1", "to_charge": "0", "above_valence_edge_in_hse06_ev": 1.93, "below_conduction_edge_in_hse06_ev": 5.56}, {"from_charge": "0", "to_charge": "+1", "above_valence_edge_in_hse06_ev": -0.47, "below_conduction_edge_in_hse06_ev": 7.95, "notes_on_hse06": ["Here it lies within the valence band."]}, {"from_charge": "0", "to_charge": "−1", "above_valence_edge_in_hse06_ev": 3.59, "below_conduction_edge_in_hse06_ev": 3.9}, {"from_charge": "−1", "to_charge": "0", "above_valence_edge_in_hse06_ev": 1.62, "below_conduction_edge_in_hse06_ev": 5.86}, {"from_charge": "−1", "to_charge": "−2", "above_valence_edge_in_hse06_ev": 6.91, "below_conduction_edge_in_hse06_ev": 0.57}, {"from_charge": "−2", "to_charge": "−1", "above_valence_edge_in_hse06_ev": 4.15, "below_conduction_edge_in_hse06_ev": 3.33}], "u_by_charge_in_hse06_ev": {"0": 2.22, "−1": 3.01}, "states_in_hse06": [{"charge": "+1", "unpaired_electrons": 4, "carriers": "on or beside the defect", "lowest_of_the_charges_tried_at_fermi_levels": "below 0.36 eV", "formation_energy_in_r2scan_ev": 7.12, "correction_included_in_hse06_ev": 0.45, "bonds_of_the_added_Co": "O at 1.68, O at 1.69, O at 1.74, O at 2.01 Å", "atoms_with_most_spin": [{"atom": "Co108", "spin": 2.48}, {"atom": "O3", "spin": 0.9, "from_the_added_atom_angstrom": 2.0, "bonds": "Si at 1.72, Co at 2.01 Å"}, {"atom": "O2", "spin": 0.2, "from_the_added_atom_angstrom": 1.7, "bonds": "Si at 1.66, Co at 1.69 Å"}, {"atom": "O59", "spin": 0.19, "from_the_added_atom_angstrom": 1.7, "bonds": "Si at 1.68, Co at 1.68 Å"}], "other_minima": [{"uncorrected_energy_over_this_in_hse06_ev": 0.11, "unpaired_electrons": 2}, {"uncorrected_energy_over_this_in_hse06_ev": 0.13, "unpaired_electrons": 4}, {"uncorrected_energy_over_this_in_hse06_ev": 0.34, "unpaired_electrons": 2}], "unpaired_electrons_tried_in_either_method": [0, 2, 4], "starts": {"HSE06": 6, "r²SCAN": 20}, "largest_force_ev_per_angstrom": 0.034, "relaxed_positions_of_atoms_that_moved_over_0.15_angstrom": {"O2": [3.58, 7.7, 5.55], "O3": [6.19, 6.68, 5.78], "O4": [5.26, 6.75, 0.61], "O7": [4.86, 1.08, 2.59], "O11": [4.09, 3.34, 3.47], "O24": [7.59, 6.56, 1.76], "O28": [10.98, 7.67, 5.87], "O31": [4.09, 5.88, 3.72], "O37": [5.23, 4.41, 5.55], "O38": [3.64, 5.66, 7.24], "O44": [6.39, 4.64, 3.16], "O55": [4.54, 3.15, 7.73], "O59": [5.79, 7.71, 3.18], "O64": [8.38, 7.89, 6.15], "Si81": [9.82, 8.44, 6.71], "Si93": [6.28, 7.49, 1.59], "Si94": [2.75, 6.92, 6.75], "Si101": [5.01, 4.52, 3.94], "Co108": [4.8, 7.29, 4.46]}}, {"charge": "0", "unpaired_electrons": 5, "carriers": "on or beside the defect", "lowest_of_the_charges_tried_at_fermi_levels": "above 0.36 eV and below 2.58 eV", "formation_energy_in_r2scan_ev": 7.25, "bonds_of_the_added_Co": "O at 1.75, O at 1.76, O at 1.77, O at 1.77 Å", "atoms_with_most_spin": [{"atom": "Co108", "spin": 3.37}, {"atom": "O31", "spin": 0.41, "from_the_added_atom_angstrom": 1.8, "bonds": "Si at 1.62, Co at 1.77 Å"}, {"atom": "O3", "spin": 0.36, "from_the_added_atom_angstrom": 1.8, "bonds": "Si at 1.62, Co at 1.77 Å"}, {"atom": "O2", "spin": 0.36, "from_the_added_atom_angstrom": 1.8, "bonds": "Si at 1.63, Co at 1.76 Å"}], "other_minima": [{"uncorrected_energy_over_this_in_hse06_ev": 0.25, "unpaired_electrons": 3}, {"uncorrected_energy_over_this_in_hse06_ev": 0.59, "unpaired_electrons": 1}], "unpaired_electrons_tried_in_either_method": [1, 3, 5], "starts": {"HSE06": 3, "r²SCAN": 14}, "largest_force_ev_per_angstrom": 0.01, "relaxed_positions_of_atoms_that_moved_over_0.15_angstrom": {"O2": [3.58, 7.8, 5.52], "O31": [4.24, 5.7, 3.93], "O44": [6.51, 4.5, 3.27], "O59": [5.63, 7.85, 3.2], "Si93": [6.21, 7.51, 1.71]}}, {"charge": "−1", "unpaired_electrons": 4, "carriers": "on or beside the defect", "lowest_of_the_charges_tried_at_fermi_levels": "above 2.58 eV and below 5.59 eV", "formation_energy_in_r2scan_ev": 9.63, "correction_included_in_hse06_ev": 0.38, "bonds_of_the_added_Co": "O at 1.79, O at 1.79, O at 1.85, O at 1.86 Å", "atoms_with_most_spin": [{"atom": "Co108", "spin": 3.19}, {"atom": "O2", "spin": 0.2, "from_the_added_atom_angstrom": 1.8, "bonds": "Si at 1.59, Co at 1.79 Å"}, {"atom": "O31", "spin": 0.2, "from_the_added_atom_angstrom": 1.8, "bonds": "Si at 1.58, Co at 1.85 Å"}, {"atom": "O59", "spin": 0.19, "from_the_added_atom_angstrom": 1.8, "bonds": "Si at 1.59, Co at 1.79 Å"}], "other_minima": [{"uncorrected_energy_over_this_in_hse06_ev": 0.56, "unpaired_electrons": 2}], "unpaired_electrons_tried_in_either_method": [0, 2, 4], "starts": {"HSE06": 2, "r²SCAN": 18}, "largest_force_ev_per_angstrom": 0.014, "relaxed_positions_of_atoms_that_moved_over_0.15_angstrom": {"O2": [3.53, 7.84, 5.61], "O3": [6.27, 6.68, 5.77], "O4": [5.27, 6.75, 0.63], "O24": [7.57, 6.57, 1.82], "O31": [4.12, 5.79, 3.84], "O33": [2.6, 7.85, 7.99], "O37": [5.22, 4.05, 5.52], "O44": [6.44, 4.58, 3.22], "O54": [6.45, 9.03, 1.1], "O59": [5.71, 7.87, 3.15], "Si93": [6.26, 7.52, 1.69], "Si101": [5.01, 4.48, 3.96], "Co108": [4.92, 7.25, 4.63]}}, {"charge": "−2", "unpaired_electrons": 3, "carriers": "on or beside the defect", "lowest_of_the_charges_tried_at_fermi_levels": "above 5.59 eV", "formation_energy_in_r2scan_ev": 14.74, "correction_included_in_hse06_ev": 1.55, "bonds_of_the_added_Co": "O at 1.88, O at 1.93, O at 1.93, O at 1.98 Å", "atoms_with_most_spin": [{"atom": "Co108", "spin": 2.72}], "unpaired_electrons_tried_in_either_method": [1, 3], "starts": {"HSE06": 1, "r²SCAN": 13}, "largest_force_ev_per_angstrom": 0.033, "relaxed_positions_of_atoms_that_moved_over_0.15_angstrom": {"O2": [3.41, 7.84, 5.46], "O3": [6.29, 6.82, 5.83], "O4": [5.26, 6.73, 0.55], "O7": [4.9, 1.08, 2.68], "O11": [4.07, 3.41, 3.34], "O31": [4.62, 5.95, 3.36], "O33": [2.55, 7.94, 7.91], "O37": [5.15, 4.24, 5.46], "O40": [5.49, 11.18, 0.7], "O54": [6.51, 8.98, 0.91], "O55": [4.51, 3.18, 7.72], "O56": [3.48, 1.16, 4.78], "O59": [5.58, 8.36, 2.89], "O72": [1.33, 6.37, 6.22], "Si79": [4.01, 4.23, 6.58], "Si80": [5.55, 9.95, 1.92], "Si82": [5.21, 0.88, 1.12], "Si93": [6.19, 7.53, 1.62], "Si101": [5.1, 4.54, 3.85], "Si105": [3.69, 1.88, 3.35], "Co108": [5.0, 7.43, 4.54]}}], "notes_on_the_results": {"warnings": ["HSE06 often shares a hole between two O in silica, as at five of our six sites of Al there, where spin resonance finds it on one."]}}